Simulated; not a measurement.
{"formula": "KWF5", "space_group": "C2/c", "property": "magnetic ground state among collinear orders", "method": {"name": "r²SCAN+U (U = 3 eV on W)", "program": "dft", "known_error": "On oxides and halides with a U in our tests, it told rightly whether a magnet has a net moment or is an antiferromagnet in 158 of 184, missed measured ordered moments by 0.3 μB on average, and gave an order to 10 of 11 that really have none. Its competing phases and elements may have used any of our builds. Put on one zero, their energies agreed within 0.13 meV per atom in nine of ten, but about one magnetic run in fifty ended in another state."}, "notes": ["The moments are spins alone, and a site's is that within a sphere whose radius is about 0.4 of its atom's shortest bond. That holds only a third to three quarters of a 4d or 5d ion's spin.", "A label such as F3 counts that element's sites, in the structure's order.", "The values with spin–orbit coupling rest on a further run, with no atom moved and the spins started along c. All the others leave it out.", "The gap in r²SCAN+U may be too narrow, but a U on Mo or W can also open a gap in a crystal that is really a metal.", "The magnetic orders were compared without spin–orbit coupling, which is strong on W, and can change which is lowest."], "caution": "Some of these results are doubtful; see the notes after them.", "values": {"magnetic_order": "antiferromagnetic", "kind_of_order_is_decided_in_this_method": true, "net_moment_μB_per_formula_unit": 0.0, "site_moments_μB": {"W": [0.9, -0.9], "F3": [0.03, -0.03]}, "with_spin_orbit": {"sizes_of_spin_moments_μB": {"W": 0.87}}, "without_it_on_the_same_k_points": {"sizes_of_spin_moments_μB": {"W": 0.9}}, "list_of_orders": [{"order": "the ground state's order (spins opposed in all of the W–W pairs at 4.01 Å, all at 6.11 Å and none at 6.19 Å)", "energy_meV_per_magnetic_atom": -9.1}, {"order": "spins opposed in all of the W–W pairs at 4.01 Å, none at 6.11 Å and all at 6.19 Å", "energy_meV_per_magnetic_atom": -9.1}, {"order": "spins opposed in half of the W–W pairs at 4.01 Å, half at 6.11 Å and none at 6.19 Å", "energy_meV_per_magnetic_atom": -4.4}, {"order": "spins opposed in half of the W–W pairs at 4.01 Å, half at 6.11 Å and all at 6.19 Å", "energy_meV_per_magnetic_atom": -4.4}, {"order": "parallel spins", "energy_meV_per_magnetic_atom": 0}]}, "structure": {"cell": {"a": 9.971, "b": 7.339, "c": 8.012, "beta": 115.18}, "sites": [["K", "4e", 0, 0.4647, 0.25], ["W", "4a", 0, 0, 0], ["F", "4e", 0, 0.0759, 0.25], ["F", "8f", 0.0108, 0.262, 0.9692], ["F", "8f", 0.2136, 0.0145, 0.6152]], "relaxed_in": "r²SCAN+U (U = 3 eV on W)", "starting_structure": "a calculated one from the Alexandria database"}, "ground_state": {"method": "r²SCAN+U", "program": "dft", "energy_above_hull_meV_per_atom": 16}, "notes_on_the_results": {"notes": ["By their coarse meshes of k-points, the list's energies can be several meV off.", "The lowest calculated mixture of competing phases rests on the fitted energy of W, with which that metal's compounds are usually off by 0.1 eV for each of its atoms, and seldom by over 0.3. Alloys and other metal-rich compounds of W are left out in r²SCAN+U, and one of them might lower the mixture.", "Spins are opposed in all of the W–W pairs at 4.01 Å. The spins form alternating (001) layers, 3.6 Å apart. The pairs that F bridges at over 140° are W–F–W at 4.01 Å (149°), all opposed.", "This is the lowest state found from nine collinear starts. The list's distances and energies, per W, are from rougher runs with fewer k-points, on the structure relaxed from parallel spins. With the full k-points, and relaxed only where that promised a gain, this state lies 9.1 meV per W below parallel spins. Relaxing this order promised next to no gain, so its structure is the one to which the parallel start relaxed. The list leaves out further states, from −4.4 up.", "The electrons with a U may settle in several states, and this is the lowest that a search found in this cell."]}}